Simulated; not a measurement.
{"material": "amorphous Zr₅₀Ti₃₀La₂₀ oxide", "nominal_atomic_percent": {"La": 6.9, "O": 65.52, "Ti": 10.34, "Zr": 17.24}, "how_its_cells_were_made": "The learned potential PET-MAD-S 1.6 cooled 6 melts of about 98 atoms (starting temperature 3700 to 4200 K) at 82 to 93 K/ps, with its pressure corrected to DFT's, to 45% of their starting temperature, and then to 300 K in a few ps. VASP, in r²SCAN+rVV10 without spin, then relaxed each glass's atoms and volume at 0 K. Springs kept the hot anions from pairing. So fast a quench leaves more disorder than a real glass has, and the composition may really crystallise or unmix.", "cell": "Number 6 of 6. One cell's values scatter about the glass's.", "atoms_in_the_cell": {"La": 6, "O": 63, "Ti": 10, "Zr": 17}, "structure": {"method": "A learned potential's quench, last relaxed in r²SCAN+rVV10 by our DFT code.", "cubic_cell_side_angstrom": 10.687, "positions_angstrom": {"La": [[1.33, 5.48, 3.03], [9.57, 7.59, 1.15], [5.91, 2.22, 9.87], [3.93, 9.85, 8.19], [6.6, 1.54, 2.74], [9.97, 6.92, 6.03]], "O": [[4.12, 7.89, 6.92], [7.45, 8.45, 6.12], [1.07, 7.69, 2.02], [6.93, 0.16, 0.45], [4.68, 2.1, 1.42], [7.65, 2.61, 0.89], [5.09, 4.38, 10.5], [1.39, 2.97, 3.45], [8.63, 4.79, 5.34], [5.84, 6.44, 8.66], [0.48, 2.26, 6.64], [5.71, 9.62, 2.64], [10.49, 5.24, 0.63], [9.52, 9.89, 10.61], [1.29, 9.34, 7.32], [9.78, 6.39, 3.4], [2.81, 3.2, 7.27], [4.06, 3.3, 4.75], [7.6, 10.6, 4.72], [0.71, 4.74, 5.39], [8.01, 5.41, 1.22], [0.61, 7.62, 10.01], [2.46, 6.1, 0.59], [3.19, 5.76, 6.32], [3.56, 4.38, 2.36], [1.81, 9.92, 10.21], [9.53, 3.43, 3.17], [6.59, 9.39, 8.39], [9.57, 0.18, 7.27], [10.28, 2.05, 0.61], [5.36, 7.07, 1.0], [6.55, 3.82, 3.4], [3.36, 7.66, 9.28], [10.4, 9.24, 4.86], [2.12, 3.45, 0.05], [0.61, 0.98, 8.93], [8.81, 0.76, 2.33], [0.11, 10.11, 2.53], [0.6, 5.86, 7.72], [4.35, 9.49, 10.68], [2.84, 5.16, 8.81], [7.55, 7.69, 10.27], [8.64, 2.76, 6.81], [4.65, 8.77, 4.77], [3.72, 1.29, 9.34], [2.96, 9.1, 2.34], [7.61, 4.35, 9.39], [6.72, 6.52, 3.75], [10.26, 1.14, 4.52], [8.2, 6.2, 7.52], [8.28, 8.76, 2.93], [2.9, 0.68, 6.58], [2.19, 10.22, 4.42], [2.05, 1.17, 1.71], [1.53, 7.46, 4.75], [5.74, 0.63, 6.85], [3.78, 6.46, 3.86], [5.73, 3.14, 7.65], [4.45, 0.99, 3.95], [10.39, 3.69, 9.06], [8.49, 1.63, 9.33], [5.88, 5.21, 6.0], [9.27, 8.38, 8.15]], "Ti": [[3.44, 4.56, 0.53], [9.93, 2.09, 8.13], [8.69, 0.75, 0.33], [4.05, 6.48, 8.13], [9.2, 10.19, 3.76], [4.0, 9.95, 3.57], [7.57, 7.77, 8.32], [3.28, 7.37, 5.3], [1.2, 8.96, 3.44], [1.88, 4.64, 6.93]], "Zr": [[7.3, 4.41, 7.18], [6.02, 8.98, 0.67], [10.02, 3.2, 5.22], [0.97, 0.23, 6.09], [8.24, 5.07, 3.3], [6.69, 8.43, 4.22], [4.3, 2.17, 6.45], [0.16, 1.64, 2.51], [5.14, 4.97, 4.24], [2.56, 8.26, 0.43], [3.32, 2.38, 2.87], [0.11, 9.54, 8.95], [7.52, 10.43, 6.85], [6.48, 5.85, 10.59], [0.99, 5.57, 9.69], [2.04, 1.38, 10.32], [9.07, 3.78, 0.05]]}}, "density": {"method": "The volume that VASP's r²SCAN+rVV10 gave after the learned potential's quench.", "known_error": "It was 4% from the measured density (root mean square) in 45 oxide glasses and dense films.", "g_per_cm3": 5.27}, "thermal_conductivity": {"method": "Calculated by the harmonic theory of Allen and Feldman, in r²SCAN+rVV10 without spin, by our plane-wave PAW DFT code. That relaxed the cell's atoms again at its volume, to 0.003 eV/Å, and found its force constants by perturbation theory, at 500 eV and Γ. They were interpolated to 4×4×4 wavevectors, with the long-ranged forces of the Born charges. A mode's diffusivity sums its couplings to the others by the heat flux, and we gave that sum's delta function a Gaussian's standard deviation of 1.2 meV, which is four spacings of the lower half of the modes. The modes have Bose–Einstein statistics, and the structure is frozen at every temperature. Anharmonicity, the long free paths of sound waves, any electrons' heat and a film's interfaces are left out.", "known_error": "It usually reads low, and it failed its check on films. For about 55 bulk oxide glasses at room temperature, it gave a median 0.8 of the measured value, and 0.65 to 1.1 for eight in ten. About a quarter of those were measured as diffusivities, which we multiplied by our own heat capacities. For 19 oxide and nitride films the median was 0.8 too, but that range was 0.5 to 1.6, and it predicted the changes between one laboratory's films no better than assuming none. In–Zn and In–Ga–Zn oxides read 0.45 to 0.75, and no oxide of Hf or Zr could be checked. Other temperatures are nearly unchecked, and the cold values can be much lower still, as Si₃N₄'s was at 100 K.", "cautions": ["Some of these results are doubtful; see the notes after them."], "at_300_k_w_per_m_k": 0.969, "along_x_y_and_z_at_300_k_w_per_m_k": [1.0, 0.959, 0.949], "by_temperature_w_per_m_k": {"100 K": 0.478, "150 K": 0.668, "200 K": 0.804, "250 K": 0.901, "300 K": 0.969, "400 K": 1.05, "500 K": 1.1, "600 K": 1.13}, "notes_on_the_results": {"cautions": ["In this cell, some interpolated modes away from Γ are imaginary, and are left out."]}}, "dielectric_response": {"method": "Perturbation theory in r²SCAN+rVV10 by our DFT code, on a shifted 2×2×2 mesh, with the ions' part from the harmonic modes at Γ. One soft mode can dominate that part in a cell.", "known_error": "These weren't themselves checked against measurements. In 356 oxide cells both constants were a median 2% above those of a method in VASP, whose static constant erred by about 25% against measured oxides. That one was 1.6 to 1.8 times too high for five of nine films with much La or Zr, and only 0.4 to 0.6 of the four highest measured constants, those of Nb₂O₅, SrTa₂O₆, LaLuO₃ and a bismuth borate.", "electronic_dielectric_constant": 4.8, "static_dielectric_constant": 25.8, "mean_born_charges_e": {"La": 4.37, "O": -2.59, "Ti": 4.84, "Zr": 5.22}}, "run_times": ["r²SCAN+rVV10 relaxation, perturbation theory with a field and Allen–Feldman sums in our DFT code (96 atoms): 509 s on 16 vCPUs (AMD EPYC)."]}